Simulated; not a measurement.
{"formula": "YAu3Ga2", "space_group": "C2/m", "property": "Bader charges", "method": {"name": "r²SCAN, with Bader's analysis of the density", "program": "our DFT code", "known_error": "In our tests on over 100 crystals, our DFT code's and VASP's mean charges of an element differed by 0.01 e in the median, and by about 0.3 e at most, in perchlorates, where our DFT code's match a calculation with all the electrons."}, "notes": ["Sites are numbered by element in the order of the structure's list, and are given only where an element's atoms differ by 0.05 e or more.", "A Bader charge is not an oxidation state: in a salt it's usually smaller, and in an alloy it also counts how the atoms share the space.", "Our own script averages the atoms' charges, and gives any maximum of the density on a bond between two like atoms of a non-metal or metalloid to those atoms.", "Electrons between the atoms, as in an electride, count as an atom's unless the density has a maximum there.", "The values leave out spin–orbit coupling."], "structure": {"cell": {"a": 15.932, "b": 4.449, "c": 6.667, "beta": 106.1}, "sites": [["Y", "4i", 0.121, 0, 0.1766], ["Au", "4i", 0.0655, 0, 0.6991], ["Au", "4i", 0.3108, 0, 0.0533], ["Au", "4i", 0.3596, 0, 0.4982], ["Ga", "4i", 0.2276, 0, 0.6671], ["Ga", "4i", 0.4895, 0, 0.1946]], "relaxed_in": "r²SCAN", "starting_structure": "a calculated one from the Alexandria database"}, "values": {"mean_charges_e": {"Y": 1.8, "Au": -0.8, "Ga": 0.3}, "charges_of_unlike_sites_e": {"Au1": -0.73, "Au2": -0.73, "Au3": -0.94, "Ga1": 0.45, "Ga2": 0.16}, "mean_basin_volumes_Å3": {"Y": 15.2, "Au": 22.5, "Ga": 15.4}}, "ground_state": {"method": "r²SCAN", "program": "our DFT code", "energy_above_hull_meV_per_atom": 7, "magnetic_order": "none"}, "run_times": {"this_property": ["Our DFT code, r²SCAN single point with Bader charges (12 atoms, 432 k-points): 20 s on 16 vCPUs (AMD EPYC)."]}}